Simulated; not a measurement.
{"film": "ZrAl3", "face": "D0₂₃-ZrAl₃(110)", "precursor": "ZrBr4", "co_reactants": ["AlH3(N(CH3)3)"], "about": "A calculated cycle of thermal atomic layer deposition (ALD), in growth on one face of the film itself, so it says nothing of nucleation on another material. Its values are calculated, and use a measurement only where they say so. The precursor and the process may never have been tried, and volatility wasn't calculated. * marks an adsorbed species, (g) a gas and (s) a solid. Formulas show which atoms are joined, and no multiple bonds.", "caveat": "In rev-vdW-DF2's tests of this slab with Cl, CO and an adatom, a finer k-mesh than the energies' moved an energy of adsorption by up to 0.03 eV (1.9%), a wider cell (where the site was the same) by 0.01 eV (0.7%), and more held layers by 0.05 eV (3.6%), where the percentages are of those energies' mean size. The film is taken to be this form of the crystal, though it may grow in another, or be amorphous.", "series": ["Thermal ALD on D0₂₃-ZrAl₃(110) with AlH3(N(CH3)3), in which the metal's precursor changes", "Thermal ALD on D0₂₃-ZrAl₃(110) from ZrBr4, in which the co-reactant changes", "Thermal ALD from ZrBr4 and AlH3(N(CH3)3), in which the film or its face changes"], "conditions": "ZrBr4 at 10 Pa for 2 s, then AlH3(N(CH3)3) at 100 Pa for 10 s, each followed by 5 s in vacuum.", "method": {"slab": "The slab was cut from the crystal at rev-vdW-DF2's lattice (a = 4.007, c = 17.296 Å), and is 8.6 Å thick, with its lowest 57% of atoms held and Al outermost. In rev-vdW-DF2 it had the lowest surface energy of 26 endings of 5 low-index faces that aren't polar, each in its smallest cell, at chemical potentials midway between those of the film's equilibria with its two neighbouring solids.", "dft": "Plane-wave PAW DFT in our DFT code. Each adsorbed fragment and each step was calculated alone on a slab about 11 to 14 Å wide. Learned potentials proposed poses and paths, and rev-vdW-DF2 gave the structures and the adsorbates' harmonic vibrations. r²SCAN+rVV10, optB88-vdW and RPBE are single points on those. optB88-vdW is close kin to rev-vdW-DF2, so their agreement shows little. RPBE has no dispersion, and can leave a molecule unbound on those structures, which acts as a false barrier to its landing, so its kinetics means little for bulky precursors.", "network": "The steps were listed by rule: the loss of each ligand, the scissions of small fragments, chosen transfers of H and of ligands, and the ways to volatile products. A step outside that list may be faster. A metal complex or silane that any of our cycles doses is taken only in the pose in which it lands, even where a step makes it on the face. Some have a form that is lower by 0.2 to about 2 eV, so such a step can be far too slow. A larger ligand breaks down only by the one or two routes that a rough search with the learned potential PET-MAD found easiest, and takes H in one order. That choice matters: for one Ru precursor, adding other cycles' carbon fragments cut the growth 7 to 600 times, and the precursor's own deposition thousands of times. The co-reactant by itself runs on all this cycle's steps, which depend on the precursor's ligands, so its own deposit, and whether growth counts as self-limited, can differ greatly between cycles on one face.", "rates": "Harmonic transition-state theory, on the adsorbates' own modes less a saddle's lowest, with those under 50 cm⁻¹ raised to that, and ideal gases with their full entropy. There's no tunnelling, and equivalent paths count once. Diffusion and a molecule's landing in its adsorbed state are assumed to have no barrier. An atom joins or leaves a solid, with no barrier, as a bare adatom. On a flat face a lone one usually lies well above the solid, so the last ligand may leave more easily at a real step or island. A metal atom can also do so with one of the face's O, as at a kink, and in a further run with one halogen. Either can give etching, which may or may not be real. Where DFT's layers of a compound film's own elements, or of Al or Zn, gather into islands, atoms also pass straight between those and the solids, which can speed etching as well as growth, though a step's values are a lone adatom's. Other atoms first have to leave theirs.", "simulation": "Our own mean-field rate equations, with 15 sites a nm² and nothing fitted to measurements, ran from the clean face for up to 100 cycles. Residues can go on building up for thousands, so even a growth that isn't marked as still changing may later fall, or stop. By-products never return, one with a metal, Si or B but no C or H leaves no faster than its vapour pressure in that functional allows (where it isn't also a reactant, and the calculated solids and 100 Pa of O2 can make it up; RPBE's is often many powers of ten above the others', and can give false etching), and the face keeps its structure. In a cycle, residues stay on top and block the face, and a solid that their chemical potentials favour is only noted. The precursor was also run by itself, on the steps that all its cycles on this face share, and once more with its metal's carbides, nitrides, oxides and phosphides free to grow and one atomic layer of the film within reach. Any carbon of its own can also become graphite, with no barrier, in a third such run, and in no other. In those three its own O, and its N except on a nitride, are crowded as its other fragments are. No other solid has a surface of its own, so the model can miss the growth of an oxide that ends a real window. The cycles ended sooner only where they repeated exactly, or were very slow to integrate. Any others are marked as still changing if their deposit varied by over 5% plus 0.005 atoms a nm² in the last 30, unless they swing. A swing's mean can depend on the time steps. The metal and each calculated compound of the film's two elements can grow, with no barrier to nucleation or to mixing, though a bare metal atom reaches a compound only through its pure solid, and one atomic layer of the earlier film can react in each cycle, or in the whole of a reactant's run by itself. Many windows rest on that depth. Bare foreign adatoms that are under 1e-20 a site name no solid, unless the face also holds islands of them, or bare carbon chains.", "crowding": "A fragment's binding weakens as in DFT's layers of it, or of one with the same two or more atoms other than H, and steeply beyond the densest, which a small cell can make too sharp for a large ligand. Any other, and NH3, is raised by the layer's spreading pressure times its van der Waals footprint, and if it's volatile by at most its binding. Any attraction in DFT's layers is left out, unless single atoms gather into islands. A gas with a calculated vapour pressure counts as volatile above 1e-4 Pa, a sharp switch that can itself start or stop the growth. Only this cycle's own layers lend their curves, so another cycle on this face may crowd the same fragment differently. A molecule that may lie on top of the layer takes almost no room, so one that evaporates slowly can pile up past a layer. A metal complex's saddle is raised as its reactants are, and any other by the mean of its two sides. There are no hydrogen bonds between unlike species, so NH3 and H2O are hindered too much. In 5678 of our rev-vdW-DF2 calculations of a fragment or a saddle in a layer of another, made after this rule was chosen, the mean rise was 0.52 eV, and 0.80 eV by this rule, whose mean error was 0.50 eV (77% of the rises' mean size). 40% of those layers were of O, CO, Cl or F, and 75% on pure metals. A full layer can jam, since a step's products need their whole size in it, which can give a false lack of growth. Growth can be very sensitive to those sizes: making one residue 7% smaller cut one cycle's a hundredfold, and giving fragments that differ only in H their own sizes, in place of one, moved some onsets by over 200 K, in several functionals alike. The model also assumes that H crowds only H, that bare metal atoms crowd only each other, that a co-reactant's own O, N, halogen, Si, B, Al or Zn species crowd only each other (but for O beside a halide or oxide precursor), and that all the rest crowd each other. In DFT's layers those groups do crowd each other. The assumption stands in for a real layer's defects and for reactions on top of it, so the groups' amounts can add up to more than a real face holds. One further run has a single group. Where a layer was calculated in two cells, and its lone fragment binds more strongly in the wider one than in the narrower, that gain is left out, as is any smaller repulsion. Once off its Al, the alane's amine is crowded with the precursor's residues, on its own layer's curve, but is raised by at most its binding."}, "checks_against_measurements": ["This model missed our pass mark against published processes (70% of each outcome right, and temperatures within 50 K, better than guessing their median and 75% in order). So did an earlier version, whose cases guided its changes. It ran at its own doses, on flat faces, and is fitted to no case, but wasn't built blind to any. Growth counted, self-limited or not, at any temperature that the paper tried, unless one foreign solid stayed favoured. The figures are rev-vdW-DF2's. Its new cases are too few for a pass. Of 6 processes that grew the metal, it grew it in 3, but all of those are just old cases with one more dose. In 6 that grew an oxide or a nitride, it grew no metal, but nothing else either. For 7 precursors, its temperatures of decomposition were a mean 219 K from the published ones (42% of the absolute temperature; +162 K with its sign), or 120 K (23%; +40 K) if their carbon can become graphite, against 85 K for guessing their median. Many of the published ones are only upper bounds, and one is disputed. On the old cases, which are no test of the changes, it grew the metal in 19 of the 24 that did (RPBE in 4, and rev-vdW-DF2 in 2 if every adsorbate crowds every other), and wrongly in 3 of the 11 that didn't. It was off by 78 K (16%; +58 K) in 18 lowest reported temperatures of growth, against 47 K for guessing, and by 267 K (50%; +255 K) in 8 of decomposition, or 126 K (24%; +37 K) with graphite, against 86 K. Temperatures outside 50 to 650 °C count as those ends, and without graphite 9 of the 15 precursors didn't decompose below 650 °C. Most of the processes that grew the metal burn the ligands of Ru, Rh or Ir, and none confirms the model's growth from a chloride, or of a silicide or an aluminide.", "The model also missed our pass mark on published processes for Co, Cu, Ni, Pt, W and four nitrides, with no silicide or aluminide among them. They were listed beforehand, but the model was then changed after runs on closely related cycles, and a few weren't calculated. In rev-vdW-DF2 it grew the metal in 13 of 15 that did (7 if every adsorbate crowds every other, and 4 in RPBE), though two of those were only a Cu precursor's own decomposition. The count stayed at 13 until more of nitrogen's steps were added, which made it 14, but that came after these results had been seen, so the gain is no test. It grew the metal in just 2 of 12 more that had been set aside as poorer tests. It grew a conducting nitride in 2 of 10 that did, and only from 450 °C. Of 28 that gave an oxide, another nitride or nothing, it wrongly grew the conductor in 11 (4 with that crowding), and nothing in 14. With O₂ or O₃ as the only co-reactant, all 12 processes of Co, Cu, Ni and W really gave oxides, but it gave the metal in 7. It was off by a mean 122 K (23% of the absolute temperature; +89 K with its sign) in 11 lowest reported temperatures of growth, most of all on the nitrides, against 79 K for guessing their median. In 11 temperatures of decomposition, many only bounds and none on Cu or Ni, it was off by 264 K (51%; +264 K), or 135 K (26%; +84 K) with graphite, against 66 K. Those figures count as 650 °C the 2 that didn't grow below that, and the 7 that didn't decompose (1 with graphite).", "Against the tabulated enthalpies of 26 whole reactions of 12 precursors (halides, carbonyls and RuO₄), for each molecule of precursor, the mean absolute error was 1.57 eV (47% of the mean size) in rev-vdW-DF2, 1.59 (47%) in r²SCAN+rVV10, 1.94 (57%) in optB88-vdW and 1.76 (52%) in RPBE. Every one was too far uphill in every method, so the methods' spread doesn't show this error. VASP repeated three of them in all but RPBE, and was a further 0.05 to 0.36 eV uphill (2% to 13% of the error). In rev-vdW-DF2, 93 differences between them of over 0.3 eV (5.1 on average) were 15% off, and 95% had the right sign. So rev-vdW-DF2 missed our pass mark (0.5 eV and 15%). For 3 that burn two precursors' ligands, the mean absolute error was 5.53 eV (8.9% of the mean size) in rev-vdW-DF2, 4.46 (7.1%) in r²SCAN+rVV10, 5.67 (9.1%) in optB88-vdW and 4.88 (7.8%) in RPBE. So rev-vdW-DF2 missed our pass mark (the same).", "Against 15 barriers of small molecules on Ru, Rh, Ir and NiAl, derived from measurements (three are those of functionals that match molecular beams, one of them RPBE), the mean absolute error was 0.41 eV (46% of the mean size) in rev-vdW-DF2, 0.50 (55%) in r²SCAN+rVV10, 0.35 (39%) in optB88-vdW and 0.16 (18%) in RPBE. On average rev-vdW-DF2 put the 7 from the gas 0.56 eV (77%) too low, the 5 splittings on the surface 0.29 eV (31%) too low and the 3 recombinations 0.28 eV (22%) too high. In rev-vdW-DF2, 29 differences between them of over 0.2 eV (0.87 on average) were 58% off, and 86% had the right sign. So rev-vdW-DF2 missed our pass mark (0.2 eV and 25%, with differences under 50% off and 85% right in sign). RPBE met it. Trends between faces are barely tested. No measured case had a halogen, a precursor or a large ligand, or was on Mo or a silicide.", "Against 9 binding energies of H, O and small molecules on Ru, Rh and Ir, derived from measurements, the mean absolute error was 0.33 eV (29% of the mean size) in rev-vdW-DF2, 0.49 (43%) in r²SCAN+rVV10, 0.33 (29%) in optB88-vdW and 0.29 (25%) in RPBE. In rev-vdW-DF2, all of them were too strong. RPBE's error is mostly that of NH₃ and two alkanes, which it binds too weakly or not at all. In rev-vdW-DF2, 7 differences between them of over 0.2 eV (0.61 on average) were 25% off, and 100% had the right sign. So rev-vdW-DF2 missed our pass mark (0.2 eV and 25%, with differences under 50% off and 85% right in sign). Trends between faces are barely tested. No measured case had a halogen, a precursor or a large ligand, or was on Mo or a compound."], "this_network": {"fragments": 65, "steps": {"with a saddle": 100, "with an estimated top": 4, "dropped, since a fragment of theirs falls apart by itself": 1}, "layers": 15}, "how_steps_are_given": "Each functional's list is the reaction energy and the barrier (electronic, in eV), and log10 of the rate constant per second at 200, 300 and 400 °C. All are for the bare face, and count from reactants that lie apart, so crowding changes them. A rate is the constant times each reactant's coverage, and a landing's is for one site at its dose's pressure. The bonds and the prefactor are rev-vdW-DF2's, and the prefactor goes with the electronic barrier at 300 °C. The lists of fastest steps rank only scissions, chosen transfers and desorption, and not additions or most other reverse steps, which may be faster.", "cycle": {"simulation": "rev-vdW-DF2's at 150 °C", "outcome": "the cycles deposit an excess of the co-reactant's metal, off the film's composition; the co-reactant by itself, from the clean face, goes on depositing its own metal", "its last cycle's balance for each Zr atom, to two figures, without traces but with side reactions, which an endless supply of gas can make huge": "380000 AlH3(N(CH3)3)(g) + ZrBr4(g) → ZrAl3(s) + 380000 Al(s) + 1.1 AlHBr2(g) + 1.7 AlH2Br(g) + 0.15 AlH3(g) + 380000 N(CH3)3(g) + 570000 H2(g)", "route": "One closed route along that cycle's net flows, for one unit of ZrAl3. Others run beside it, so its net reaction needn't be the balance.", "net": {"reaction": "5 AlH3(N(CH3)3)(g) + ZrBr4(g) → ZrAl3(s) + 2 AlHBr2(g) + 5 N(CH3)3(g) + 13/2 H2(g)", "electronic energy, and free energy at 200, 300 and 400 °C with each gas at 1 bar, in eV": {"rev-vdW-DF2": [0.37, -4.36, -5.27, -6.18], "r²SCAN+rVV10": [0.6, -4.13, -5.04, -5.95], "optB88-vdW": [1.22, -3.51, -4.41, -5.33], "RPBE": [-0.67, -5.4, -6.31, -7.22]}, "agreement": "The functionals agree on the sign at 300 °C, where they differ by up to 1.90 eV, or 36% of its mean size."}, "doses": [{"dose": "ZrBr4", "sum": "ZrBr4(g) + 13/3 Al* → ZrAl3(s) + 4/3 AlBr3*", "steps": [{"step": "ZrBr4(g) → ZrBr4*", "rev-vdW-DF2": [-2.52, 0.0, 3.6, 3.6, 3.5], "r²SCAN+rVV10": [-2.67, 0.0, 3.6, 3.6, 3.5], "optB88-vdW": [-2.5, 0.0, 3.6, 3.6, 3.5], "RPBE": [-1.15, 0.0, 3.6, 3.6, 3.5]}, {"step": "ZrBr4* → ZrBr3* + Br*", "rev-vdW-DF2": [0.32, 0.79, 4.7, 6.1, 7.2], "r²SCAN+rVV10": [0.4, 0.94, 3.1, 4.8, 6.0], "optB88-vdW": [0.33, 0.76, 5.0, 6.4, 7.4], "RPBE": [0.18, 0.62, 6.4, 7.6, 8.4], "bonds_at_the_saddle": "Zr–Br 5.63 Å", "log10_prefactor": 13.1}, {"step": "ZrBr3* → ZrBr2* + Br*", "rev-vdW-DF2": [-0.26, 0.27, 9.8, 10.3, 10.7], "r²SCAN+rVV10": [-0.3, 0.29, 9.7, 10.2, 10.6], "optB88-vdW": [-0.25, 0.27, 9.9, 10.4, 10.7], "RPBE": [-0.43, 0.19, 10.7, 11.1, 11.3], "bonds_at_the_saddle": "Zr–Br 3.41 Å", "log10_prefactor": 12.7}, {"step": "ZrBr2* → ZrBr* + Br*", "rev-vdW-DF2": [0.09, 0.6, 5.7, 6.9, 7.7], "r²SCAN+rVV10": [0.1, 0.68, 5.0, 6.2, 7.1], "optB88-vdW": [0.09, 0.59, 5.9, 7.0, 7.8], "RPBE": [-0.03, 0.53, 6.6, 7.5, 8.2], "bonds_at_the_saddle": "Zr–Br 3.77 Å", "log10_prefactor": 12.2}, {"step": "ZrBr* → Zr* + Br*", "rev-vdW-DF2": [0.72, 1.14, 0.3, 2.4, 3.9], "r²SCAN+rVV10": [0.74, 1.23, -0.6, 1.6, 3.2], "optB88-vdW": [0.75, 1.13, 0.4, 2.5, 4.0], "RPBE": [0.8, 1.19, -0.2, 2.0, 3.5], "bonds_at_the_saddle": "Zr–Br 3.70 Å", "log10_prefactor": 12.4}, {"step": "Al* + Br* → AlBr*", "times": "4/3", "rev-vdW-DF2": [0.38, 0.61, 5.9, 7.0, 7.8], "r²SCAN+rVV10": [0.34, 0.7, 5.0, 6.3, 7.2], "optB88-vdW": [0.37, 0.59, 6.1, 7.2, 8.0], "RPBE": [0.3, 0.61, 5.9, 7.0, 7.8], "bonds_at_the_saddle": "Al–Br 2.96 Å", "log10_prefactor": 12.4}, {"step": "AlBr* + Br* → AlBr2*", "times": "4/3", "rev-vdW-DF2": [-0.08, 0.15, 10.9, 11.2, 11.4], "r²SCAN+rVV10": [-0.01, 0.24, 9.9, 10.3, 10.7], "optB88-vdW": [-0.09, 0.14, 11.0, 11.2, 11.4], "RPBE": [0.01, 0.21, 10.2, 10.6, 10.9], "bonds_at_the_saddle": "Al–Br 3.03 Å", "log10_prefactor": 12.5}, {"step": "AlBr2* + Br* → AlBr3*", "times": "4/3", "rev-vdW-DF2": [0.12, 0.14, 10.7, 11.0, 11.1], "r²SCAN+rVV10": [0.1, 0.14, 10.7, 11.0, 11.2], "optB88-vdW": [0.11, 0.13, 10.8, 11.0, 11.2], "RPBE": [0.21, 0.23, 9.8, 10.2, 10.5], "bonds_at_the_saddle": "Al–Br 2.92 Å", "log10_prefactor": 12.2}, {"step": "Zr* → Zr(s)", "reaction_energy_eV": {"rev-vdW-DF2": -0.55, "r²SCAN+rVV10": -0.43, "optB88-vdW": -0.56, "RPBE": -0.34}}, {"step": "1/3 Zr(s) + Al* → 1/3 ZrAl3(s)", "times": "3", "reaction_energy_eV": {"rev-vdW-DF2": -0.68, "r²SCAN+rVV10": -0.76, "optB88-vdW": -0.66, "RPBE": -0.64}}]}, {"dose": "AlH3(N(CH3)3)", "sum": "5 AlH3(N(CH3)3)(g) + 4/3 AlBr3* → 2 AlHBr2(g) + 13/3 Al* + 5 N(CH3)3(g) + 13/2 H2(g)", "steps": [{"step": "AlH3(N(CH3)3)(g) → AlH3(N(CH3)3)*", "times": "5", "rev-vdW-DF2": [-1.72, 0.0, 4.9, 4.9, 4.9], "r²SCAN+rVV10": [-1.93, 0.0, 4.9, 4.9, 4.9], "optB88-vdW": [-1.66, 0.0, 4.9, 4.9, 4.9], "RPBE": [-0.9, 0.0, 4.9, 4.9, 4.9]}, {"step": "AlH3(N(CH3)3)* → AlH2(N(CH3)3)* + H*", "times": "5", "note": "Its top isn't a converged saddle, but is held where a learned potential's was.", "rev-vdW-DF2": [-0.1, 0.07, 12.0, 12.1, 12.2], "r²SCAN+rVV10": [-0.12, 0.08, 11.9, 12.0, 12.1], "optB88-vdW": [-0.06, 0.08, 11.9, 12.0, 12.1], "RPBE": [-0.13, 0.06, 12.1, 12.2, 12.3], "log10_prefactor": 12.7}, {"step": "AlH2(N(CH3)3)* → AlH(N(CH3)3)* + H*", "times": "13/3", "rev-vdW-DF2": [0.16, 0.36, 10.0, 10.7, 11.1], "r²SCAN+rVV10": [0.2, 0.43, 9.2, 10.0, 10.5], "optB88-vdW": [0.18, 0.37, 9.9, 10.5, 11.0], "RPBE": [0.14, 0.36, 10.0, 10.7, 11.1], "bonds_at_the_saddle": "Al–H 3.24 Å", "log10_prefactor": 13.8}, {"step": "AlH2(N(CH3)3)* → AlH2* + N(CH3)3*", "times": "2/3", "rev-vdW-DF2": [0.06, 0.63, 6.7, 7.9, 8.7], "r²SCAN+rVV10": [0.12, 0.77, 5.3, 6.7, 7.7], "optB88-vdW": [0.05, 0.6, 7.1, 8.2, 9.0], "RPBE": [0.08, 0.53, 7.9, 8.9, 9.6], "bonds_at_the_saddle": "Al–N 3.02 Å", "log10_prefactor": 13.5}, {"step": "AlH(N(CH3)3)* → Al(N(CH3)3)* + H*", "times": "13/3", "rev-vdW-DF2": [0.05, 0.37, 9.1, 9.8, 10.3], "r²SCAN+rVV10": [-0.02, 0.41, 8.6, 9.4, 9.9], "optB88-vdW": [0.08, 0.36, 9.2, 9.9, 10.4], "RPBE": [-0.07, 0.34, 9.4, 10.1, 10.5], "bonds_at_the_saddle": "Al–H 2.85 Å", "log10_prefactor": 13.0}, {"step": "Al(N(CH3)3)* → Al* + N(CH3)3*", "times": "13/3", "rev-vdW-DF2": [-0.34, 0.4, 9.4, 10.1, 10.6], "r²SCAN+rVV10": [-0.28, 0.57, 7.6, 8.6, 9.3], "optB88-vdW": [-0.35, 0.36, 9.8, 10.4, 10.8], "RPBE": [-0.18, 0.33, 10.2, 10.7, 11.1], "bonds_at_the_saddle": "Al–N 3.15 Å", "log10_prefactor": 13.6}, {"step": "N(CH3)3* → N(CH3)3(g)", "times": "5", "rev-vdW-DF2": [1.15, 1.15, 5.4, 7.3, 8.6], "r²SCAN+rVV10": [1.26, 1.26, 4.3, 6.4, 7.8], "optB88-vdW": [1.2, 1.2, 4.9, 6.9, 8.2], "RPBE": [0.39, 0.39, 13.0, 13.1, 13.1], "log10_prefactor": 17.4}, {"step": "AlBr3* → AlBr2* + Br*", "times": "4/3", "rev-vdW-DF2": [-0.12, 0.02, 12.3, 12.3, 12.4], "r²SCAN+rVV10": [-0.1, 0.04, 12.1, 12.2, 12.2], "optB88-vdW": [-0.11, 0.02, 12.3, 12.3, 12.4], "RPBE": [-0.21, 0.01, 12.4, 12.4, 12.4], "bonds_at_the_saddle": "Al–Br 2.92 Å", "log10_prefactor": 12.5}, {"step": "AlH2* + Br* → AlH2Br*", "times": "2/3", "rev-vdW-DF2": [-0.09, 0.12, 10.8, 11.0, 11.2], "r²SCAN+rVV10": [-0.15, 0.14, 10.6, 10.9, 11.1], "optB88-vdW": [-0.12, 0.11, 10.9, 11.1, 11.3], "RPBE": [-0.13, 0.16, 10.4, 10.7, 11.0], "bonds_at_the_saddle": "Al–Br 2.94 Å", "log10_prefactor": 12.1}, {"step": "AlH2Br* → AlHBr* + H*", "times": "2/3", "rev-vdW-DF2": [0.18, 0.35, 10.0, 10.6, 11.1], "r²SCAN+rVV10": [0.23, 0.42, 9.4, 10.1, 10.6], "optB88-vdW": [0.22, 0.37, 9.8, 10.5, 10.9], "RPBE": [0.16, 0.34, 10.1, 10.7, 11.2], "bonds_at_the_saddle": "Al–H 3.01 Å", "log10_prefactor": 13.7}, {"step": "AlBr2* + H* → AlHBr2*", "times": "4/3", "rev-vdW-DF2": [-0.14, 0.17, 11.5, 11.8, 12.0], "r²SCAN+rVV10": [-0.2, 0.18, 11.3, 11.6, 11.9], "optB88-vdW": [-0.17, 0.15, 11.6, 11.9, 12.1], "RPBE": [-0.12, 0.18, 11.3, 11.6, 11.9], "bonds_at_the_saddle": "Al–H 3.08 Å", "log10_prefactor": 13.2}, {"step": "AlHBr* + Br* → AlHBr2*", "times": "2/3", "rev-vdW-DF2": [-0.13, 0.11, 11.2, 11.4, 11.5], "r²SCAN+rVV10": [-0.17, 0.11, 11.1, 11.4, 11.5], "optB88-vdW": [-0.13, 0.1, 11.2, 11.4, 11.5], "RPBE": [-0.04, 0.18, 10.4, 10.7, 10.9], "bonds_at_the_saddle": "Al–Br 2.95 Å", "log10_prefactor": 12.3}, {"step": "AlHBr2* → AlHBr2(g)", "times": "2", "rev-vdW-DF2": [2.34, 2.34, -7.0, -2.8, 0.1], "r²SCAN+rVV10": [2.52, 2.52, -8.9, -4.4, -1.3], "optB88-vdW": [2.28, 2.28, -6.4, -2.4, 0.5], "RPBE": [1.63, 1.63, 0.6, 3.4, 5.4], "log10_prefactor": 17.7}, {"step": "2 H* → H2*", "times": "13/2", "note": "Its top is the highest of several saddles.", "rev-vdW-DF2": [0.5, 1.0, 2.9, 4.7, 6.0], "r²SCAN+rVV10": [0.6, 1.1, 1.8, 3.8, 5.2], "optB88-vdW": [0.48, 1.07, 2.1, 4.1, 5.5], "RPBE": [0.38, 1.03, 2.6, 4.5, 5.8], "bonds_at_the_saddle": "H–H 1.08 Å", "log10_prefactor": 13.5}, {"step": "H2* → H2(g)", "times": "13/2", "rev-vdW-DF2": [0.06, 0.06, 11.4, 11.4, 11.3], "r²SCAN+rVV10": [0.05, 0.05, 11.5, 11.4, 11.4], "optB88-vdW": [0.07, 0.07, 11.3, 11.3, 11.2], "RPBE": [-0.01, 0.0, 12.1, 11.9, 11.8], "log10_prefactor": 11.9}]}]}, "competing_reactions": {"fastest_steps_of_each_reactant_and_ligand": {"ZrBr4*": [{"step": "ZrBr4* + AlH2* → ZrBr3* + AlH2Br*", "rev-vdW-DF2": [0.23, 0.42, 7.8, 8.5, 9.1], "r²SCAN+rVV10": [0.25, 0.43, 7.7, 8.5, 9.0], "optB88-vdW": [0.21, 0.41, 7.9, 8.6, 9.2], "RPBE": [0.05, 0.42, 7.8, 8.6, 9.1], "bonds_at_the_saddle": "Zr–Br 3.71 Å, Br–Al 2.38 Å", "log10_prefactor": 12.2}, {"step": "ZrBr4* → ZrBr3* + Br*", "values": "as above"}, {"step": "ZrBr4* + Al* → ZrBr3* + AlBr*", "note": "Its top is the highest of several saddles.", "rev-vdW-DF2": [0.71, 0.91, 3.1, 4.8, 6.0], "r²SCAN+rVV10": [0.74, 1.03, 1.9, 3.8, 5.1], "optB88-vdW": [0.7, 0.94, 2.8, 4.6, 5.8], "RPBE": [0.47, 0.85, 3.8, 5.4, 6.5], "bonds_at_the_saddle": "Zr–Br 3.49 Å, Br–Al 2.36 Å", "log10_prefactor": 12.8}, {"step": "ZrBr4* → ZrBr4(g)", "rev-vdW-DF2": [2.52, 2.52, -8.4, -3.9, -0.8], "r²SCAN+rVV10": [2.67, 2.67, -10.0, -5.2, -1.9], "optB88-vdW": [2.5, 2.5, -8.2, -3.7, -0.6], "RPBE": [1.15, 1.15, 6.3, 8.2, 9.5], "log10_prefactor": 18.3}], "AlH3(N(CH3)3)*": [{"step": "AlH3(N(CH3)3)* → AlH2(N(CH3)3)* + H*", "values": "as above"}, {"step": "AlH3(N(CH3)3)* → AlH3* + N(CH3)3*", "rev-vdW-DF2": [-0.21, 0.71, 6.0, 7.2, 8.1], "r²SCAN+rVV10": [-0.21, 0.83, 4.6, 6.1, 7.1], "optB88-vdW": [-0.23, 0.71, 6.0, 7.2, 8.1], "RPBE": [-0.22, 0.58, 7.3, 8.3, 9.0], "bonds_at_the_saddle": "Al–N 3.17 Å", "log10_prefactor": 13.4}, {"step": "AlH3(N(CH3)3)* → AlH3(N(CH3)3)(g)", "rev-vdW-DF2": [1.72, 1.72, -0.4, 2.8, 4.9], "r²SCAN+rVV10": [1.93, 1.93, -2.5, 1.0, 3.4], "optB88-vdW": [1.66, 1.66, 0.4, 3.4, 5.4], "RPBE": [0.9, 0.9, 8.4, 10.0, 11.0], "log10_prefactor": 17.9}], "N(CH3)3*": [{"step": "N(CH3)3* → N(CH3)3(g)", "values": "as above"}, {"step": "N(CH3)3* → CH3N(CH2)CH3* + H*", "rev-vdW-DF2": [-0.19, 1.46, -1.1, 1.3, 3.0], "r²SCAN+rVV10": [-0.2, 1.53, -1.9, 0.6, 2.4], "optB88-vdW": [-0.21, 1.51, -1.6, 0.9, 2.7], "RPBE": [-0.05, 1.56, -2.2, 0.4, 2.3], "bonds_at_the_saddle": "C–H 1.52 Å", "log10_prefactor": 14.1}]}, "the_precursor_alone": {"about": "One dose and purge of the precursor on the clean face at 400 °C, in rev-vdW-DF2's simulation.", "gases_given_off_less_taken_up_per_nm2": {"ZrBr4(g)": -1.2, "AlBr3(g)": 0.87, "AlBr(g)": 0.32}, "left_on_each_nm2": {"Br*": 1.8}, "one_of_its_routes": "2 ZrAl3(s) + ZrBr4(g) → 3 ZrAl2(s) + 4 Br*", "steps": [{"step": "ZrBr4(g) → ZrBr4*", "values": "as above"}, {"step": "ZrBr4* → ZrBr3* + Br*", "values": "as above"}, {"step": "ZrBr3* → ZrBr2* + Br*", "values": "as above"}, {"step": "ZrBr2* → ZrBr* + Br*", "values": "as above"}, {"step": "ZrBr* → Zr* + Br*", "values": "as above"}, {"step": "Zr* → Zr(s)", "values": "as above"}, {"step": "ZrAl3(s) → ZrAl2(s) + Al*", "times": "2", "reaction_energy_eV": {"rev-vdW-DF2": 0.38, "r²SCAN+rVV10": 0.33, "optB88-vdW": 0.37, "RPBE": 0.32}}, {"step": "1/2 Zr(s) + Al* → 1/2 ZrAl2(s)", "times": "2", "reaction_energy_eV": {"rev-vdW-DF2": -0.83, "r²SCAN+rVV10": -0.98, "optB88-vdW": -0.8, "RPBE": -0.8}}]}, "by_thermodynamics": {"about": "Each reactant's most favourable overall reaction by itself or with the film, whatever its rate, among the calculated solids and this network's gases, by rev-vdW-DF2's free energy at 300 °C.", "ZrBr4": "none", "AlH3(N(CH3)3)": {"reaction": "12/13 ZrAl3(s) + AlH3(N(CH3)3)(g) → 9/13 Al4C3(s) + AlN(s) + 12/13 ZrC(s) + 6 H2(g)", "electronic energy, and free energy at 200, 300 and 400 °C with each gas at 1 bar, in eV": {"rev-vdW-DF2": [-2.7, -6.27, -6.79, -7.33], "r²SCAN+rVV10": [-2.85, -6.42, -6.94, -7.49], "optB88-vdW": [-3.21, -6.78, -7.3, -7.84], "RPBE": [-1.3, -4.87, -5.4, -5.94]}, "agreement": "The functionals agree on the sign at 300 °C, where they differ by up to 1.90 eV, or 29% of its mean size."}}, "decomposition_in_the_gas": {"method": "Single points in Gaussian bases in our DFT code, on PBE0-D3(BJ) structures, for the single steps that a search with the learned potential OrbMol-v2 found likeliest. Saddles have transition-state theory's rates, and bonds that break without one a ceiling, from rejoining at every collision. The rates are for 10 Pa of the vapour in 100 Pa of N2, and are forward ones alone, so less is lost where the products rejoin. Surfaces, chains and routes of several steps aren't counted, and can be far faster. Against 5 measured rates of silanes' and aluminium alkyls' eliminations at high pressure, the rates were off by a mean factor of 18.1 in ωB97M-V, 19.8 in PBE0-D3(BJ) and 86.0 in r²SCAN-D4. As free-energy barriers, in ωB97M-V, 8 differences between them of over 0.2 eV (0.68 on average) were 29% off, and 100% had the right sign. So ωB97M-V missed our pass mark (tenfold, with differences under 50% off and 85% right in sign). No transition metal's rate was checked, nor the slowing at low pressure. These rates aren't in the simulation.", "ZrBr4": {"fastest_at_400_°C": "ZrBr4 → ZrBr3 + Br", "log10 of a ceiling on the calculated channels' forward rate per second at 200, 300 and 400 °C": {"ωB97M-V": [-26.1, -18.9, -14.0], "PBE0-D3(BJ)": [-27.4, -20.0, -14.9], "r²SCAN-D4": [-28.3, -20.7, -15.5], "ωB97M(2)": [-27.6, -20.1, -15.0], "CCSD(T)": [-27.6, -20.1, -15.0]}}, "AlH3(N(CH3)3)": {"fastest_at_400_°C": "AlH3(N(CH3)3) → AlH3 + N(CH3)3", "log10 of a ceiling on the calculated channels' forward rate per second at 200, 300 and 400 °C": {"ωB97M-V": [2.3, 4.2, 5.3], "PBE0-D3(BJ)": [2.3, 4.2, 5.3], "r²SCAN-D4": [2.0, 4.1, 5.2], "ωB97M(2)": [2.2, 4.2, 5.3], "CCSD(T)": [2.1, 4.1, 5.3]}}}}, "simulated_growth": {"about": "Simulated every 25 °C. Growth is the metal's atoms a nm² in the last cycle, and counts from 0.15. It's unlimited, as in chemical vapour deposition, if it's over 30 or if a dose of the precursor by itself still deposits over a quarter as much after 200 to 1,900 s of it, on the shared steps, which lack any traps or routes that this cycle's add. That deposit may then still be changing, by tenfold or more. What one reactant deposits otherwise is named at about that share, and etching is a net loss of the metal. Such rates assume an endless supply of gas. Self-limited growth needn't be saturated, since the cycle may clear the residues that stop a reactant by itself. A window is where growth is self-limited, the metal's share of the deposit is within 9 at.% of the film's, the precursor doesn't go on depositing with its residues, and no foreign solid is named. One is named only if it's favoured at the end of every dose (in unlimited growth, of the precursor's), among the elements and the incomplete set of compounds, nearly all binary, that were calculated. The face also has to hold over one atom a nm² of each of its foreign elements, even if only in whole ligands, so a solid may be favoured within a window too. Of several, the one that gains most for each of its atoms is named, though another may be more stable. All four functionals put every checked deposition from a halide, a carbonyl or RuO4 too far uphill, by about half of its enthalpy's mean size, so a lack of growth, or etching, may be false even where they agree.", "doubt": "No calculated solid limits how fast AlH2Br, AlHBr2 and AlH3 can leave, so that volatility is assumed. In rev-vdW-DF2 at 300 to 400 °C a dose converts or removes nearly all of the main solid in the one layer within reach, so with a deeper reach it might go on.", "rev-vdW-DF2": {"outcomes": {"50 to 125 °C": "the cycles deposit an excess of the co-reactant's metal; the co-reactant by itself, from the clean face, goes on depositing its own metal", "150 to 275 °C": "the cycles deposit an excess of the co-reactant's metal, off the film's composition; the co-reactant by itself, from the clean face, goes on depositing its own metal", "300 to 650 °C": "the cycles deposit an excess of the co-reactant's metal, off the film's composition; a dose converts or removes nearly all of the main solid within reach, so the amounts may depend on that assumed depth; the co-reactant by itself, from the clean face, goes on depositing its own metal"}, "°C": [100, 150, 200, 250, 300, 350, 400], "Zr in a cycle": [0.012, 0.42, 2.1, 2.6, 4.5, 5.7, 6.8], "Al in a cycle": [12000, 160000, 1200000, 5200000, 11000000, 11000000, 11000000], "Zr from the precursor alone": [0, 0, 0, 0, 0, 0, 0], "atoms from AlH3(N(CH3)3) alone, in one dose after a long exposure of the clean face": [12000, 170000, 1200000, 5200000, 11000000, 11000000, 11000000]}, "r²SCAN+rVV10": {"outcomes": {"50 to 150 °C": "the cycles deposit an excess of the co-reactant's metal; the co-reactant by itself, from the clean face, goes on depositing its own metal", "175 to 325 °C": "the cycles deposit an excess of the co-reactant's metal, off the film's composition; the co-reactant by itself, from the clean face, goes on depositing its own metal", "350 to 650 °C": "the cycles deposit an excess of the co-reactant's metal, off the film's composition; a dose converts or removes nearly all of the main solid within reach, so the amounts may depend on that assumed depth; the co-reactant by itself, from the clean face, goes on depositing its own metal"}, "°C": [100, 150, 200, 250, 300, 350, 400], "Zr in a cycle": [0, 0.041, 0.78, 2.3, 2.6, 4.8, 6.5], "Al in a cycle": [690, 15000, 150000, 990000, 4200000, 10000000, 11000000], "Zr from the precursor alone": [0, 0, 0, 0, 0, 0, 0], "atoms from AlH3(N(CH3)3) alone, in one dose after a long exposure of the clean face": [490, 13000, 150000, 1000000, 4200000, 10000000, 11000000]}, "optB88-vdW": {"outcomes": {"50 to 125 °C": "the cycles deposit an excess of the co-reactant's metal; the co-reactant by itself, from the clean face, goes on depositing its own metal", "150 to 250 °C": "the cycles deposit an excess of the co-reactant's metal, off the film's composition; the co-reactant by itself, from the clean face, goes on depositing its own metal", "275 to 650 °C": "the cycles deposit an excess of the co-reactant's metal, off the film's composition; a dose converts or removes nearly all of the main solid within reach, so the amounts may depend on that assumed depth; the co-reactant by itself, from the clean face, goes on depositing its own metal"}, "°C": [100, 150, 200, 250, 300, 350, 400], "Zr in a cycle": [0.017, 0.61, 2.3, 3.4, 5.6, 6.0, 6.6], "Al in a cycle": [570, 10000, 99000, 640000, 3000000, 7700000, 11000000], "Zr from the precursor alone": [0, 0, -0.0079, 0, 0, 0, 0], "atoms from AlH3(N(CH3)3) alone, in one dose after a long exposure of the clean face": [570, 10000, 100000, 640000, 3000000, 7700000, 11000000]}, "RPBE": {"outcomes": {"50 to 150 °C": "the cycles deposit an excess of the co-reactant's metal; the co-reactant by itself, from the clean face, goes on depositing its own metal", "175 to 250 °C": "the cycles deposit an excess of the co-reactant's metal, off the film's composition; the co-reactant by itself, from the clean face, goes on depositing its own metal", "275 to 550 °C": "the cycles deposit an excess of the co-reactant's metal, off the film's composition; a dose converts or removes nearly all of the main solid within reach, so the amounts may depend on that assumed depth; the co-reactant by itself, from the clean face, goes on depositing its own metal", "575 to 650 °C": "the cycles deposit an excess of the co-reactant's metal; a dose converts or removes nearly all of the main solid within reach, so the amounts may depend on that assumed depth; the co-reactant by itself, from the clean face, goes on depositing its own metal"}, "°C": [100, 150, 200, 250, 300, 350, 400], "Zr in a cycle": [0, 0.08, 0.48, 3.0, 6.2, 6.7, 5.7], "Al in a cycle": [300, 5400, 50000, 300000, 1200000, 3200000, 5900000], "Zr from the precursor alone": [0, 0, 0.0066, 0, 0, -0.0076, "etches all within reach"], "atoms from AlH3(N(CH3)3) alone, in one dose after a long exposure of the clean face": [300, 5400, 50000, 300000, 1200000, 3200000, 5900000]}, "rev-vdW-DF2, if every adsorbate crowds every other": {"50 to 200 °C": "the cycles deposit an excess of the co-reactant's metal; the co-reactant by itself, from the clean face, goes on depositing its own metal", "225 to 300 °C": "the cycles deposit an excess of the co-reactant's metal, off the film's composition; the co-reactant by itself, from the clean face, goes on depositing its own metal", "325 to 650 °C": "the cycles deposit an excess of the co-reactant's metal, off the film's composition; a dose converts or removes nearly all of the main solid within reach, so the amounts may depend on that assumed depth; the co-reactant by itself, from the clean face, goes on depositing its own metal"}, "rev-vdW-DF2, if a metal atom can join or leave the film with one halogen, as at a kink": {"50 to 125 °C": "the cycles deposit an excess of the co-reactant's metal, off the film's composition; the co-reactant by itself, from the clean face, goes on depositing its own metal", "150 to 650 °C": "the cycles deposit an excess of the co-reactant's metal, off the film's composition; a dose converts or removes nearly all of the main solid within reach, so the amounts may depend on that assumed depth; the co-reactant by itself, from the clean face, goes on depositing its own metal"}}, "one_simulated_cycle": {"about": "Cycle 13 of rev-vdW-DF2's simulation at 150 °C, on each nm². Only the largest amounts are given.", "doses": [{"dose": "ZrBr4", "gases_given_off_less_taken_up": {"ZrBr4(g)": -0.72, "H2(g)": 0.31}, "left_after_its_purge": {"Al*": 9.7, "ZrBr2*": 1.3, "AlBr2*": 1.1, "ZrBr4*": 1.1, "AlBr3*": 0.47, "ZrHBr3*": 0.25}, "change_in_solids": {"Al(s)": -2.5, "ZrAl3(s)": 0.41}}, {"dose": "AlH3(N(CH3)3)", "gases_given_off_less_taken_up": {"H2(g)": 240000, "AlH3(N(CH3)3)(g)": -160000, "N(CH3)3(g)": 160000, "AlH2Br(g)": 0.73, "AlHBr2(g)": 0.47, "ZrBr4(g)": 0.31, "AlH3(g)": 0.063}, "left_after_its_purge": {"Al*": 9.7, "ZrBr4*": 1.1, "ZrHBr3*": 0.8, "ZrBr2*": 0.56, "AlBr2*": 0.24, "H*": 0.12}, "change_in_solids": {"Al(s)": 160000}}]}, "simulated_window_up_to_400_°C": {"rev-vdW-DF2": "none", "r²SCAN+rVV10": "none", "optB88-vdW": "none", "RPBE": "none", "agreement": "No functional has one.", "rev-vdW-DF2, if every adsorbate crowds every other": "none", "rev-vdW-DF2, if a metal atom can join or leave the film with one halogen, as at a kink": "none"}}